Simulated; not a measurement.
{"formula": "Ni3MnS4", "space_group": "P-43m", "property": "magnetic moments under pressure", "method": {"name": "r²SCAN, from cells of slightly less and more volume with the shape and atoms relaxed, at 0 K", "program": "dft", "known_error": "In our tests of r²SCAN on three strongly magnetic metals, the net moment's fall with pressure was within 12% of the measured one in two of them, but three times too small in YFe₂, and in 29 crystals whose d ln m/d ln V was 1 or more, another meta-GGA found no magnetic order in half, and typically differed by a factor of two in the rest."}, "notes": ["The remaining notes are on the crystal's structure and ground state.", "Without a U, r²SCAN can turn an insulating sulfide or selenide with moments into a metal, as r²SCAN did GaV₄S₈ in our tests, though most such metals had no gap in HSE06 either.", "r²SCAN can give a metal moments that are too large, or that the real one lacks, and can choose the wrong order."], "caution": "The crystal's structure or ground state is in some doubt; see the notes after the results.", "structure": {"cell": {"a": 5.134}, "sites": [["Ni", "3c", 0, 0.5, 0.5], ["Mn", "1b", 0.5, 0.5, 0.5], ["S", "4e", 0.2563, 0.2563, 0.2563]], "relaxed_in": "r²SCAN", "starting_structure": "a calculated one from the Alexandria database"}, "values": {"log_moment_slope_with_log_volume": null, "hydrostatic_bulk_modulus_GPa": null}, "ground_state": {"method": "r²SCAN", "program": "dft", "energy_above_hull_meV_per_atom": 115, "magnetic_order": "ferrimagnetic", "kind_of_order_is_decided_in_this_method": false}, "notes_on_the_results": {"notes": ["Under pressure the stress doesn't follow the strain smoothly, as happens near a transition, so the numbers that follow may be far off, and don't count as results. With 2% less and more volume (steps of 0.02 in ln V), and the shape and atoms relaxed, in the same magnetic order, the pressure changes by +1.09 and −0.07 GPa, which is a bulk modulus of 29.2 GPa. The integral of the spin density's size, which is 0.50 μB per atom, changes by −15.44% when squeezed and by +28.21% when stretched. Those make no single slope, as where the spin state changes. The squeezed side alone gives a d ln m/d ln V of 7.72 and the stretched side 14.11, and neither counts as a result.", "The remaining notes are on the crystal's structure and ground state.", "The magnetic order is undecided, since the lowest states are too close to rank with confidence."]}, "run_times": {"this_property": ["r²SCAN relaxation in a fixed cell, 3 runs (8 atoms, 686 k-points, spin-polarised): from 15 s (3 steps) to 28 s (4 steps) on 16 vCPUs (AMD EPYC), summing to 60 s."]}}